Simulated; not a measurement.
{"formula": "Fr2NaCrH6", "space_group": "P-3m1", "property": "magnetocrystalline anisotropy and orbital moments", "method": {"name": "r²SCAN with spin–orbit coupling, in the projected form, by second variation", "program": "dft", "known_error": "On insulators with first-row d³ or high-spin d⁵ ions in our tests, it missed the measured anisotropy by up to 0.35 meV per magnetic atom. On eight of those in the DFT code, second variation missed by up to 0.13 meV, which was half of that crystal's measured value, and gave the wrong sign for one with a tiny anisotropy. r²SCAN has no unique form for spins that can tilt. On 60 random magnets with small cells, in the DFT code but with older PAW data and coarser k-meshes, the spin–orbit part in its multicollinear form, which we trust less, differed from the projected form's by a median of 21%, and had the other sign for 6. In the projected form, second variation came within 10% of self-consistent runs for 56 of the 58 of those that had both."}, "notes": ["These values belong to the calculated collinear order, which may well not be the real one, and another order would have others.", "With so heavy an element, second variation can be a third off a self-consistent result.", "The anisotropy is for 0 K, and includes the dipolar energy. We haven't tested the orbital moments against measurements.", "The remaining notes are on the crystal's structure and ground state.", "Nearly all the compounds of Fr from which the hull is built are copies of like elements' compounds, so a missing competing phase is likelier than usual.", "r²SCAN can choose the wrong magnetic order, or give one to a crystal that really has none."], "caution": "The crystal's structure or ground state is in some doubt; see the notes after the results.", "structure": {"cell": {"a": 6.457, "c": 5.608}, "sites": [["Fr", "2d", "1/3", "2/3", 0.2814], ["Na", "1a", 0, 0, 0], ["Cr", "1b", 0, 0, 0.5], ["H", "6i", 0.1273, 0.8727, 0.6839]], "relaxed_in": "r²SCAN", "starting_structure": "a guess, made by putting other elements into another crystal's structure, with its cell estimated from like compounds, by learned potentials and a fit to DFT's volumes"}, "values": {"anisotropy_constant_MJ_per_m3": 0.046, "anisotropy_energy_meV_per_magnetic_atom": 0.058, "easy_axis": "[0.05 0.11 1]", "hard_axis": "[0.50 1 −0.10]", "direction_is_clear_of_the_known_error": false, "orbital_moments_μB": {"spins along [0.05 0.11 1]": {"Cr": -0.027}, "spins along a": {"Cr": -0.02}}}, "ground_state": {"method": "r²SCAN", "program": "dft", "energy_above_hull_meV_per_atom": 0, "magnetic_order": "antiferromagnetic"}, "notes_on_the_results": {"notes": ["In the calculated order, spins are opposed in all of the Cr–Cr pairs at 5.61 Å and in 2/3 at 6.46 Å. The real crystal's pattern can be another.", "Spin–orbit coupling is added to the collinear state by second variation. In r²SCAN the spin moments within atomic spheres are Cr ±2.16 μB. Without spin–orbit coupling, and on a rough k-mesh, the gap is about 3.3 eV.", "The easiest direction comes out as [0.05 0.11 1]. Spins along a cost 0.058 meV per magnetic atom more, and along [0.50 1 −0.10], the hardest, 0.071. The barrier between the first two is K = 0.046 MJ/m³. In our tests on insulators semilocal functionals have missed by as much as this K, so which direction is easiest is in some doubt. The order has less symmetry than the crystal, and this is for the domain whose spins are reversed by the shortest step along [110] and kept by that along a.", "In meV per magnetic atom, the energy along a less that along [0.05 0.11 1] is made of +0.066 from spin–orbit coupling in second variation and −0.008 from the dipolar fields between the atoms (without a sample's shape). Half the change in each element's spin–orbit energy is Fr +0.050, Na −0.001, Cr +0.015, H +0.000. That splits what two elements cause together equally between them, and would add up to the first part if second order were exact.", "Orbital moments are means over a site's atoms, projected on orthogonalised (Löwdin) atomic orbitals, in second variation, and positive where parallel to the atom's spin.", "The dipolar part is summed over the spin density of the run without spin–orbit coupling. It leaves out each atom's field on itself, taking an atom to be all the points that lie nearest to it. With touching spheres as the atoms, it would be −0.010 meV per magnetic atom, in place of −0.008.", "In its projected form, r²SCAN sees the spin density only along the direction that is being tested, so a tilt of the spins away from that direction has no exchange field.", "The finest k-mesh has 192 points, with a smearing of 0.05 eV. The directions are compared by their free energies at that smearing. The PAW data and the cutoff, of 561 eV, are the defaults of the DFT code.", "The remaining notes are on the crystal's structure and ground state.", "Without a U, the gap in r²SCAN of a compound with moments on an open d shell can be several times too narrow."]}, "run_times": {"this_property": ["r²SCAN single point (20 atoms, 24 k-points, spin-polarised): 22 s on 4 vCPUs (Intel Xeon).", "NumPy and SciPy, dipolar sum over the spin density: 24 s on 4 vCPUs (Intel Xeon).", "r²SCAN single point with force-theorem magnetic anisotropy, continued from the converged state, 2 runs (20 atoms, 24 k-points, spin-polarised): 55 s and 2.2 min (192-point k-mesh for the non-self-consistent bands) on 4 vCPUs (Intel Xeon).", "Together these used 15 vCPU-minutes."]}}